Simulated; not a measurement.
{"film": "amorphous InGaZnO₄ of low density (5.24 g/cm³)", "defect": "an oxygen vacancy", "method": "Plane-wave PAW DFT in VASP 6.6.1, with the potentials In_d, Ga_d_GW, Zn, O and H, at 450 eV, in a periodic amorphous cell of about 72 metal atoms, made self-consistent at the one k-point (¼, ¼, ¼). Each run begins with a rough one in PBEsol, which in a charged cell gives a BRMIX warning, as it starts from neutral atoms. Every run is a single point at a structure that r²SCAN relaxed in our DFT code, in a cell that a learned potential had quenched. A defect's structure is a minimum from a search about one site. It needn't be the lowest there, nor its charge the stable one. The cell has one defect for about 100 O, and a uniform background cancels any charge. Its O are matched to the perfect film's by the least movement, which also names any vacant site, and a distance from the defect is from the nearest of that site and its H. r²SCAN and LAK are meta-GGAs, and HSE06 is a screened hybrid. A shift is a core electron's binding energy, as XPS sees it, less its element's mean in the perfect cell. An initial-state shift has no hole, and is that of the depth of r²SCAN's 1s level, for the metals too. A shift with the hole comes from the cost in total energy of taking an electron from one atom's O 1s, In 3d, Ga 2p or Zn 2p shell and out of the cell, while the valence electrons relax, without spin, and the atoms and the other core electrons are held. That cost less the 1s level's depth is set against its mean over eight O, or two atoms of that metal, drawn at random from the perfect cell, and the difference is added to the initial-state shift. A defect's cell is aligned with the perfect one on the levels of the half of the atoms that lie furthest from the defect. The atoms described are any hydroxyl's O, the nearest metal to any H on metal and, where electrons are trapped, the nearby metal or pair of metals whose spheres gain most s electrons in r²SCAN. Beside an H, those must also match the metals that hold the electrons in our DFT code. If that leaves no O or no metal, the most changed one is added, which is that within 4 Å whose 1s level the defect moves most, up or down. In, Ga and Zn count as bonded to O within 2.65, 2.35 and 2.5 Å, and to H within 2.45, 2.2 and 2.25, and H to O within 1.3.", "film's_making": "The film is modelled by 8 cubic, periodic and stoichiometric cells of 168 atoms, with no surface and no hydrogen of their own. A learned potential cooled each from a melt, at 10 K/ps from 1,900 to 700 K, in a swollen box that it then released, which left it less dense, with wider voids. r²SCAN relaxed the cells to zero pressure, though a cube keeps a shear stress of about 1 GPa, and aged them: it put a vacancy (neutral, and +2) or a proton at each O, or a hydride beside each metal atom, relaxed, undid that and relaxed again, and kept any form that was over 0.04 eV lower with no O–O or metal–metal bond. A wider search can still find lower ones. A sputtered or ALD film isn't made so, and its structure may differ.", "known_errors": "An initial-state shift can have the wrong sign beside a defect: in our first 450 or so defects, r²SCAN's hole added 0.4 to 1.0 eV at a hydroxyl, and took 0.3 to 1.0 eV from a metal with trapped electrons, 0.2 ± 0.1 from a hydride's metal and 0.1 ± 0.2 from an O beside a vacancy. Beside a charged defect that was alone, with no free carriers, the shifts would be roughly 0.2 eV higher for each positive charge and lower for each negative one, which can be 100% of them, and that isn't added. The few drawn atoms leave the zero of the shifts with a hole unsure by about 0.04 eV, or 8% of a shift of 0.5 eV. In five defects' cells, a cutoff of 600 eV or four k-points moved r²SCAN's shifts by at most 0.01 eV, or 2% of their mean size. Between gases, such shifts were within about 5% of those of PySCF with all electrons, though each metal had only two or three gases. No larger cell was tried, and no second code has repeated a film.", "lab_check": "Against hydroxyls' measured O 1s shifts in eight crystalline hydroxides and oxyhydroxides, r²SCAN's were 14% (0.16 eV) off on average, mostly too small, which passes our bar of 25%. LAK's and HSE06's were 12% off. In amorphous InGaZnO₄, ZnGa₂O₄ and ZnAl₂O₄, seven separations of O 1s from a metal's line, less the same in that metal's own oxide, were 92% (0.23 eV) off in r²SCAN, which misses that bar, though the sources themselves scatter by 0.1 to 0.3 eV. The shifts of metal–metal bonds in GaSe and InSe had the right sign and were 33% too small, but are too few for a test. No shift at a vacancy or a hydride was checked.", "series": "XPS shifts: oxygen vacancies in amorphous InGaZnO₄ of low density (5.24 g/cm³)", "cell": {"name": "cell 6, site 143", "atoms_with_no_defect": "In24 Ga24 Zn24 O96", "side_Å": 13.49, "film's_density_g/cm³": 5.24}, "charge": "+2", "metals_about_the_vacant_site_in_the_perfect_film": "InZn3", "atoms_within_4_Å_of_the_defect_or_described_below,_by_their_numbers_in_this_cell,_xyz_in_Å": "the vacant site: 0.00 0.00 0.00; O 107: 1.67 0.79 -0.11; In 2: 0.13 2.22 0.20; Zn 64: 2.03 -0.98 0.38; Zn 52: -2.27 0.05 -0.68; O 146: -1.85 1.69 0.19; Zn 48: -0.75 -1.80 1.61; O 133: -2.24 -1.57 0.39; O 93: 1.14 -1.95 1.66; O 89: -2.35 0.24 -2.56; O 127: 0.46 2.85 2.08; Ga 47: 3.05 1.45 -1.14; O 126: -1.31 -1.16 3.31; O 99: 0.48 3.61 -1.28; O 121: 3.39 -1.87 -0.54; O 85: 2.24 1.88 -2.73", "about_this_form": ["The film doesn't go back once this defect is undone, so its changes include a lasting rearrangement."], "atoms": [{"line": "O 1s of atom 93", "is": "the most changed O within 4 Å", "neighbours_(and_how_many_O_each_metal_has)": "Zn at 1.84 Å (3 O), Ga at 1.85 Å (4 O), Zn at 1.89 Å (3 O)", "from_the_defect_Å": 2.8, "in_the_perfect_film": "Ga at 1.81 Å (4 O), Zn at 1.90 Å (4 O), Zn at 1.95 Å (4 O)", "moved_from_there_Å": 0.31, "initial-state_shift_in_r²SCAN_eV": 0.19, "of_which_the_change_from_the_perfect_film_eV": 0.69, "shift_with_the_hole_eV": {"r²SCAN": 0.42, "LAK": 0.39, "HSE06": 0.41}}, {"line": "Zn 2p of atom 64", "is": "the most changed metal within 4 Å", "neighbours": "O at 1.84, 1.86 and 1.87 Å; nearest metal Ga at 3.04 Å", "from_the_defect_Å": 2.29, "in_the_perfect_film": "O at 1.90, 1.92, 1.94 and 2.14 Å; nearest metal Zn at 2.84 Å", "moved_from_there_Å": 0.28, "initial-state_shift_in_r²SCAN_eV": 0.39, "of_which_the_change_from_the_perfect_film_eV": 0.88, "shift_with_the_hole_eV": {"r²SCAN": 0.38, "LAK": 0.27, "HSE06": 0.42}}], "other_atoms_within_4_Å": {"columns": "the atom (and its neighbours), its distance from the defect in Å, its initial-state shift in r²SCAN, and the change in that from the perfect film, in eV", "rows": ["O 107 (InGaZn, was InGaZn2) 1.85 0.46 0.32", "In 2 (4 O, was 5 O) 2.23 -0.02 0.17", "Zn 52 (3 O) 2.37 0.42 -0.03", "O 146 (InZn2, was InGaZn) 2.51 -0.16 0.39", "Zn 48 (3 O, was 4 O) 2.53 0.44 0.82", "O 133 (GaZn2) 2.76 0.39 0.55", "O 89 (GaZn2) 3.48 -0.12 -0.17", "O 127 (InGaZn) 3.56 -0.46 0.15", "Ga 47 (4 O) 3.56 0.22 0.21", "O 126 (InZn2) 3.75 -0.45 0.12", "O 99 (In2Ga) 3.86 -0.04 0.31", "O 121 (GaZn2) 3.90 0.00 0.24", "O 85 (In2Ga) 4.00 0.03 0.03"]}, "initial-state_shifts_in_r²SCAN_of_the_cell's_95_O": {"mean_change_from_the_perfect_film_of_the_10_within_4_Å_eV": 0.26, "greatest_eV": {"here": 0.97, "at_the_same_sites_in_the_perfect_film": 1.04}, "number_over_+0.8_eV": {"here": 4, "at_the_same_sites_in_the_perfect_film": 4}}, "rough_addition_to_the_shifts_beside_the_defect_if_it_were_alone,_with_no_background_or_free_carriers,_as_a_point_charge_in_the_film's_calculated_static_permittivity_eV": 0.49, "mean_seconds_for_one_hole_on_16_vCPUs,_with_the_last_two_starting_from_r²SCAN's_orbitals": {"the start in PBEsol": 310, "r²SCAN": 520, "LAK": 644, "HSE06": 3338}, "run_times": ["r²SCAN ground state, with core levels and field gradients, in VASP, 2 runs (167 to 168 atoms): 752 to 827 s each on 16 vCPUs (AMD EPYC).", "single points with a core hole in r²SCAN, then LAK, then HSE06, in VASP, 2 runs (167 atoms): 4,241 to 5,386 s each on 16 vCPUs (AMD EPYC, Intel Xeon).", "LAK ground state, with core levels and field gradients, in VASP (167 atoms): 1,023 s on 16 vCPUs (Intel Xeon).", "HSE06 ground state, with core levels and field gradients, in VASP (167 atoms): 3,408 s on 16 vCPUs (Intel Xeon)."]}